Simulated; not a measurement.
{"formula": "CdMoO2(PO4)", "space_group": "P2_1/c", "property": "band gap", "method": {"name": "HSE06, without phonons or spin–orbit coupling", "program": "dft", "known_error": "In our one test on a magnet of a 4d or 5d metal HSE06's gap was about 2 eV wider than the measured one, and in 44 magnetic insulators of 3d metals it missed by 0.7 eV on average."}, "notes": ["Excitations within a partly filled d shell can absorb light far below this gap.", "An atomic sphere holds only a third to three quarters of a 4d or 5d ion's spin.", "Coordinates of k are in the reciprocal axes of the conventional cell.", "The remaining notes are on the crystal's structure and ground state.", "The gap in r²SCAN+U may be too narrow, but a U on Mo or W can also open a gap in a crystal that is really a metal.", "r²SCAN+U can choose the wrong magnetic order, or give one to a crystal that really has none.", "A U can give moments to a compound with one d electron that really has none, as it does the metal SrVO₃, and VO₂, whose ions really pair."], "caution": "Some of these results are doubtful; see the notes after them.", "structure": {"cell": {"a": 4.907, "b": 8.565, "c": 11.643, "beta": 108.97}, "sites": [["Cd", "4e", 0.1751, 0.1711, 0.0771], ["Mo", "4e", 0.4929, 0.0921, 0.3877], ["P", "4e", 0.1827, 0.056, 0.7906], ["O", "4e", 0.0894, 0.5167, 0.8123], ["O", "4e", 0.1594, 0.0169, 0.9152], ["O", "4e", 0.2233, 0.717, 0.0621], ["O", "4e", 0.2392, 0.2315, 0.7761], ["O", "4e", 0.3732, 0.1081, 0.5359], ["O", "4e", 0.4447, 0.5378, 0.2771]], "relaxed_in": "r²SCAN+U (U = 2.7 eV on Mo)", "starting_structure": "a calculated one from the Materials Project"}, "values": {"band_gap_eV": 3.13, "gap_type": "indirect", "valence_top_at": "zone-boundary point k = (0, 0, 0.5)", "conduction_bottom_at": "zone-boundary point k = (0.5, 0.5, −0.5)", "least_direct_gap_eV": 3.18, "least_direct_gap_at": "zone-boundary point k = (0, 0.5, 0)", "sizes_of_the_largest_moments_within_atomic_spheres_μB": {"Mo": 0.43}}, "ground_state": {"method": "r²SCAN+U", "program": "dft", "energy_above_hull_meV_per_atom": 0, "band_gap_eV": 2.68, "magnetic_order": "antiferromagnetic"}, "notes_on_the_results": {"notes": ["HSE06 can hold up moments and open a false gap in a compound of a 4d or 5d metal that is really a metal, as many ruthenates and molybdates are.", "The remaining notes are on the crystal's structure and ground state.", "A U works against bonds between atoms of Mo or W, and favours moments in their place. In this crystal, atoms of Mo or W have moments, and their polyhedra share edges or faces. Not all such neighbours really bond. But if these do, their moments, their couplings and the gap may be false, and a form with shorter bonds may be more stable. An oxide may also seem much more stable than it is: of 36 with such moments, the U lowered the energy above the hull in 28, and by over 100 meV per atom in 11."]}, "run_times": {"this_property": ["HSE06 single point with band energies, 2 runs (36 atoms, 20 k-points, bands at 8 k-points, spin-polarised): 1.9 to 2.1 min each on 16 vCPUs (AMD EPYC).", "PBEsol+U single point, 2 runs (36 atoms, 6 k-points, spin-polarised): 14 to 15 s each on 4 vCPUs (AMD EPYC).", "PBEsol+U search for the lowest filling of the orbitals (36 atoms, 6 k-points, spin-polarised, light settings): 36 s on 4 vCPUs (AMD EPYC).", "Together these used 69 vCPU-minutes."]}}